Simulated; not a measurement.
{"formula": "CuSbAsO6", "space_group": "C2/c", "property": "refractive index and optical absorption", "method": {"name": "r²SCAN by independent particles, moved to HSE06's gap, without excitons, local fields, phonons or spin–orbit coupling", "program": "dft", "known_error": "We have no test on magnets, and in our tests on 54 other crystals with direct gaps over 1.2 eV, it missed the refractive index measured below the gap by 3% on average."}, "notes": ["The onsets share the error of HSE06's gap. In our tests on nine magnetic oxides of copper, HSE06's gap was always wider than the measured one, by 1.4 eV on average.", "Coordinates of k are in the reciprocal axes of the conventional cell.", "The remaining notes are on the crystal's structure and ground state.", "r²SCAN can choose the wrong magnetic order, or give one to a crystal that really has none."], "caution": "Some of these results are doubtful; see the notes after them.", "values": {"refractive_index_at_long_wavelengths": 1.96, "electronic_permittivity": 3.83, "refractive_index_at_589_nm": 2.0, "refractive_index_at_589_nm_by_polarisation": {"at 23° from c": 1.98, "along b": 1.98, "at 24° from a": 2.04}, "birefringence_at_long_wavelengths": 0.057, "birefringence_at_589_nm": 0.062, "abbe_number": 28, "onset_of_direct_absorption_at_1_per_μm_eV": 3.73, "onset_above_band_gap_eV": 0.12, "onset_of_direct_absorption_at_10_per_μm_eV": 4.35, "direct_absorption_at_589_nm_per_μm": 0, "efficiency_of_an_ideal_solar_cell_0.5_μm_thick_by_direct_absorption_percent": 0.5}, "structure": {"cell": {"a": 4.913, "b": 8.832, "c": 9.001, "beta": 90.98}, "sites": [["Cu", "4a", 0, 0, 0], ["Sb", "4e", 0, 0.3048, 0.25], ["As", "4e", 0, 0.6349, 0.25], ["O", "8f", 0.1507, 0.482, 0.3631], ["O", "8f", 0.1675, 0.2213, 0.862], ["O", "8f", 0.1917, 0.1447, 0.37]], "relaxed_in": "r²SCAN", "starting_structure": "a calculated one from the Alexandria database"}, "ground_state": {"method": "r²SCAN", "program": "dft", "energy_above_hull_meV_per_atom": 62, "magnetic_order": "antiferromagnetic"}, "notes_on_the_results": {"notes": ["Every transition is moved up by 2.46 eV, which makes the least direct gap 3.69 eV, as in HSE06. The band gap in HSE06 is 3.60 eV, and without phonons nothing is absorbed between the two.", "The transition across r²SCAN's least direct gap, at a point near k = (0.19, 0.57, −0.41), is forbidden or nearly so: its Kane energy 2|p|²/m is under 0.01 eV. No transition at that point up to 3.0 eV higher has a mean Kane energy of 1 eV.", "The polarisations' onsets lie close together: their spread, from where one reaches 1 per μm to where all do, is 0.06 eV.", "Up to 11 eV, the mean ε₂, smoothed by 0.1 eV, has peaks of 0.42 at 3.9 eV, 2.6 at 4.6 eV, 2.2 at 6.6 eV and 2.1 at 8.0 eV.", "The shift exceeds the gap that it corrects, so the strength of the absorption near the edge is uncertain. Where that absorption is strong, the index is uncertain too, even at long wavelengths. In a magnet one shift for all transitions is crude, and those within an ion's own shell, which colour many such crystals, are missing. If p, d or f levels of Sb form a band edge, spin–orbit coupling mixes them, which can brighten a weak or forbidden transition, though not one that parity forbids.", "The remaining notes are on the crystal's structure and ground state.", "The crystal's relaxation began in space group P-31c with 18 atoms in the primitive cell, and didn't keep that symmetry.", "Against the structure on which the magnetic orders were first compared, the lowest one's relaxation strains the crystal by up to 2.1% and shifts atoms by up to 0.33 Å.", "Without a U, the gap in r²SCAN of a compound with moments on an open d shell can be several times too narrow."]}, "run_times": {"this_property": ["HSE06 single point with band energies (18 atoms, 45 k-points, bands at 10 k-points, spin-polarised): 78 s on 16 vCPUs (AMD EPYC).", "r²SCAN single point with independent-particle optics (18 atoms, 180 k-points, 90-point k-mesh for the optics, 132 bands, k·p interpolation between the k-points, spin-polarised): 86 s on 16 vCPUs (AMD EPYC).", "r²SCAN single point with independent-particle optics (18 atoms, 180 k-points, 1 k-point for the optics, 23 empty bands, spin-polarised): 97 s on 16 vCPUs (AMD EPYC).", "Together these used 70 vCPU-minutes."]}}